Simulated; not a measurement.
{"formula": "BaMg2Bi2", "space_group": "Fddd", "property": "effective masses", "method": {"name": "r²SCAN+rVV10 without spin–orbit coupling or phonons, as the bare bands' conductivity masses, averaged over each edge's carriers at 300 K", "program": "The DFT code and BoltzTraP2 26.3.1", "known_error": "In our tests on two lead chalcogenides, of whose gaps spin–orbit coupling takes much, masses without it were about four times the measured ones or more."}, "notes": ["A carrier's mass is the harmonic mean over directions.", "The distance to the next band is the least at one k-point, among the states within 0.1 eV of the edge.", "The remaining notes are on the crystal's structure and ground state.", "The ground state's two gaps alone don't show whether spin–orbit coupling has inverted the bands.", "Without spin–orbit coupling, the gap in r²SCAN+rVV10 of a compound of Pb, Bi or Po can be far wider than the real one, as it is in PbTe and Bi₂Te₃.", "With spin–orbit coupling a gap in r²SCAN+rVV10 is usually too narrow, unless the bands are inverted, so it needn't be nearer the real one than the gap without."], "caution": "Some of these results are doubtful; see the notes after them.", "values": {"electron_mass_mₑ": 0.3, "electron_masses_by_direction_mₑ": {"along a": 0.15, "along b": 0.4, "along c": 0.96}, "electron_density_of_states_mass_mₑ": 0.38, "effective_density_of_conduction_states_at_300_K_per_cm3": 5.9e+18, "conduction_bottom_at": "Γ", "distance_to_the_next_conduction_band_eV": 0.32, "hole_mass_mₑ": 0.36, "hole_masses_by_direction_mₑ": {"along b": 0.23, "along a": 0.45, "along c": 0.59}, "hole_density_of_states_mass_mₑ": 0.37, "effective_density_of_valence_states_at_300_K_per_cm3": 5.6e+18, "valence_top_at": "Γ", "distance_to_the_next_valence_band_eV": 0.08}, "structure": {"origin_choice": 2, "cell": {"a": 9.778, "b": 11.835, "c": 11.981}, "sites": [["Ba", "8a", 0.125, 0.125, 0.125], ["Mg", "16f", 0.125, 0.4934, 0.125], ["Bi", "16g", 0.125, 0.125, 0.4161]], "relaxed_in": "r²SCAN+rVV10", "starting_structure": "a calculated one from the Alexandria database"}, "ground_state": {"method": "r²SCAN+rVV10", "program": "dft", "energy_above_hull_meV_per_atom": 87, "magnetic_order": "none"}, "notes_on_the_results": {"notes": ["Spin–orbit coupling, which is left out, takes much of HSE06's gap, so the real masses may be far from these, and even several times lighter.", "Spin–orbit coupling may invert these bands, which would make these masses false.", "The remaining notes are on the crystal's structure and ground state.", "The crystal lies 87 meV per atom above another structure of this formula, a measured one (COD 7221204) in space group P-3m1."]}, "run_times": {"this_property": ["r²SCAN+rVV10 single point with band energies, 6 runs (10 atoms, 4×4×4 k-mesh): from 8 s (bands at 42 k-points) to 32 s (bands at 255 k-points) on 16 vCPUs, summing to 92 s.", "BoltzTraP2, band interpolation and Boltzmann transport (10 atoms, 5 bands, 662 irreducible k-points): 24 s on 4 vCPUs (AMD EPYC).", "Together these used 26 vCPU-minutes."]}}